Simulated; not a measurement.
{"formula": "La2Fe5Si4", "space_group": "Fmmm", "property": "magnetic ordering temperature, exchange couplings and magnons", "method": {"name": "r²SCAN linear response, with a classical Monte Carlo", "program": "The DFT code and UppASD 6.0.2"}, "notes": ["These values belong to the calculated collinear order, which may well not be the real one, and another order would have others.", "The spins are turned slightly, with all the electrons free to relax, and the energy is mapped on E = −Σ J e·e over pairs of unit vectors, so a positive J favours parallel spins.", "The model leaves out anisotropy, which can hold a collinear order against a small gain.", "The Curie–Weiss temperature is much rougher than an ordering temperature, and can have the wrong sign where couplings compete.", "A coupling's neighbours are the number of such pairs that an atom of its first site has, on average.", "An element's sites are numbered as they come in the structure.", "The remaining notes are on the crystal's structure and ground state.", "r²SCAN puts the magnetic metals Cr, Fe and Co too low in energy beside many of their compounds, so one that has been made can seem unstable, most of all where that element is among its competing phases.", "r²SCAN can give a metal moments that are too large, or that the real one lacks, and can choose the wrong order."], "caution": "Some of these results are doubtful; see the notes after them.", "structure": {"cell": {"a": 5.598, "b": 9.743, "c": 13.489}, "sites": [["La", "8i", 0, 0, 0.3632], ["Fe", "4a", 0, 0, 0], ["Fe", "8e", 0.25, 0.25, 0], ["Fe", "8f", 0.25, 0.25, 0.25], ["Si", "16m", 0, 0.1504, 0.1325]], "relaxed_in": "r²SCAN", "starting_structure": "a guess, made by putting other elements into a known structure and scaling its cell"}, "values": {"curie_temperature_K": null, "mean_field_temperature_K": null, "curie_weiss_temperature_K": 952, "model_keeps_the_order": false, "magnon_bandwidth_meV": null, "mean_spins_with_what_they_induce_μB": {"Fe1": 1.83, "Fe2": 2.41, "Fe3": 2.14}, "chief_couplings": [{"pair": "Fe2–Fe2", "distance_Å": 2.8, "neighbours": 2, "spins": "parallel", "J_meV": 64.2}, {"pair": "Fe3–Fe3", "distance_Å": 2.8, "neighbours": 2, "spins": "parallel", "J_meV": 43.2}, {"pair": "Fe1–Fe2", "distance_Å": 2.81, "neighbours": 4, "spins": "parallel", "J_meV": 81.9}, {"pair": "Fe2–Fe3", "distance_Å": 3.37, "neighbours": 2, "spins": "opposed", "J_meV": 51.2}, {"pair": "Fe2–Fe3", "distance_Å": 4.38, "neighbours": 4, "spins": "opposed", "J_meV": -12.9}, {"pair": "Fe1–Fe3", "distance_Å": 4.39, "neighbours": 8, "spins": "opposed", "J_meV": -8.3}]}, "ground_state": {"method": "r²SCAN", "program": "dft", "energy_above_hull_meV_per_atom": 127, "magnetic_order": "ferrimagnetic"}, "notes_on_the_results": {"notes": ["In this calculation it is a metal. The moment on La (0.16 μB) counts as induced, and not as a spin. Induced moments are by Hirshfeld's partitioning.", "All of one atom's couplings add up to: Fe1 +360, Fe2 +276, Fe3 +92.6 meV. In such a sum each counts as positive where it favours this order. The model fades them out between 12 and 24 Å, and each sum is of the faded ones, though the chief couplings are given whole. In the model, parallel spins lie 11 meV per spin below this order, with the structure held.", "Cooled in UppASD, the model ends in another collinear order, 11 meV per spin below this order. That gain is 8.8% of the cooled state's energy. In that state the Fe2–Fe3 pairs at 3.37 Å that are opposed in this order have a mean cosine of +1.00, and the Fe2–Fe3 pairs at 4.38 Å that are opposed in this order have a mean cosine of +1.00.", "In a classical Monte Carlo (UppASD) the cooled state orders at 689 K, against 1210 K in mean field. Since that state isn't the collinear order that was calculated, neither of its temperatures is given as a value. Couplings from small turns may not hold so far from the calculated order, so they suggest only that turning some spins would lower it. In a ferrimagnet the Curie–Weiss temperature describes only the susceptibility far above the transition, and says little about the transition itself.", "The response is on a k-mesh of 600 points, with a smearing of 0.1 eV.", "A metal's distant couplings converge slowly. In our test on 142 metals of up to 16 atoms, by the force theorem, a k-mesh 1.5 times as fine, with the couplings faded out by 36 Å, changed the mean-field temperature by a median 1%. It changed those stiffnesses and magnon speeds that we would give as values by a median 3%, and one in ten by over 14%, and it reversed the order's stability against small turns in 9 of the metals."]}, "run_times": {"this_property": ["r²SCAN single point (11 atoms, 5×5×5 k-mesh, spin-polarised, light settings): 13 s on 4 vCPUs (AMD EPYC).", "r²SCAN single point with exchange couplings (11 atoms, 600 k-points, spin-polarised): 12 min on 8 vCPUs (Intel Xeon).", "UppASD, classical Heisenberg Monte Carlo temperature scan with the model's ground state (5 spins and 3,935 couplings per cell, supercells of some thousands of spins): 7.9 min on 4 vCPUs (Intel Xeon).", "Together these used 2.1 vCPU-hours."]}}